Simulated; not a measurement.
{"formula": "LaW4O12", "space_group": "Im-3m", "property": "electric field gradients and quadrupole couplings", "method": {"name": "r²SCAN+U (U = 3 eV on W)", "program": "dft", "known_error": "In our tests on 74 crystals, none a known magnet or with a U, 83 quadrupole couplings lay typically 10% from the measured ones, but small ones can be far off, and in four salts with nearly degenerate d orbitals Fe's Mössbauer splittings were mostly 1.6 to 3 times too large."}, "notes": ["The gradients are for atoms at rest. Vzz is the tensor's principal value of largest size. A coupling is the size of eQVzz/h, for the isotope's tabulated quadrupole moment Q (Stone, IAEA, INDC(NDS)-0833, 2021).", "Spin–orbit coupling is left out, which can move the gradients at and beside W. In our tests it moved some heavy elements' by next to nothing, and Bi's in Bi₂Se₃ by over half.", "We haven't compared a gradient at W with measurement, so the known error doesn't cover it.", "The gradients are those of the magnetic state, whose order, uneven filling of the orbitals or slight distortion can give a site a gradient or an asymmetry that the structure's symmetry forbids. Where it makes a site's atoms differ, the largest is given. An NQR line leaves out the hyperfine field of that order, which would split it.", "The remaining notes are on the crystal's structure and ground state.", "r²SCAN+U can choose the wrong magnetic order, or give one to a crystal that really has none."], "caution": "Some of these results are doubtful; see the notes after them.", "structure": {"cell": {"a": 7.715}, "sites": [["La", "2a", 0, 0, 0], ["W", "8c", 0.25, 0.25, 0.25], ["O", "24h", 0, 0.2444, 0.2444]], "relaxed_in": "r²SCAN+U (U = 3 eV on W)", "starting_structure": "a calculated one from the Alexandria database"}, "values": {"sites": {"La": {"Vzz_1e21_V_per_m2": 0.0}, "W": {"Vzz_1e21_V_per_m2": -9.94, "asymmetry": 0.0}, "O": {"Vzz_1e21_V_per_m2": 3.0, "asymmetry": 0.83, "Vzz_axis": "along ⟨100⟩ (towards a neighbouring W)", "isotope": "17O", "quadrupole_coupling_size_MHz": 1.86, "highest_NQR_line_MHz": 0.505}}}, "ground_state": {"method": "r²SCAN+U", "program": "dft", "energy_above_hull_meV_per_atom": 32, "magnetic_order": "ferromagnetic", "kind_of_order_is_decided_in_this_method": false}, "notes_on_the_results": {"notes": ["By Löwdin's projections, O's p orbital along the axis of Vzz holds 1.59 electrons, and the two across it 1.66 each on average. These counts move charge from anions to cations, so they compare only between sites with like neighbours, and to about 0.03 electron. In our tests an imbalance of under 0.2 electron followed the gradient poorly.", "At W, a coarser mesh of k-points may change the gradient by up to a quarter, or by 0.04 × 10²¹ V/m² where it is small.", "Where the asymmetry is near 1, Vzz's sign and axis say little.", "The remaining notes are on the crystal's structure and ground state.", "The magnetic order is undecided, since the lowest states are too close to rank with confidence.", "The crystal comes out as a metal with its U, which suits insulators: a U favours moments, and an order of charges or orbitals that would open a gap can be missed."]}, "run_times": {"this_property": ["r²SCAN+U single point with electric field gradients, 2 runs (17 atoms, spin-polarised): 19 s (8×8×8 k-mesh) and 32 s (10×10×10 k-mesh) on 16 vCPUs (AMD EPYC).", "r²SCAN+U single point (17 atoms, 10×10×10 k-mesh, spin-polarised): 31 s on 16 vCPUs (AMD EPYC).", "Together these used 22 vCPU-minutes."]}}